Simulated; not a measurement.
{"formula": "Tl2BaSn2S4", "space_group": "C2/m", "property": "relaxed structure and formation energy", "method": {"name": "r²SCAN+rVV10", "program": "our DFT code"}, "notes": ["The values with spin–orbit coupling rest on a further run, with no atom moved. All the others leave it out. In our tests on six compounds, our DFT code and VASP differed by 0.01 eV per atom on average in the coupling's effect on the formation energy.", "The hull is built from a list of measured and predicted phases of these elements, in the same method. Most of those were relaxed by a learned potential and then loosely by DFT, which in a few left the potential's cell as it was.", "Without spin–orbit coupling, which lowers free atoms of Tl, Pb, Bi and Po, the cohesive energy is too high.", "A label such as S1 counts that element's sites, in the structure's order.", "Our list of phases has no other structure of this formula, so none was compared.", "Without spin–orbit coupling, a narrow gap in r²SCAN+rVV10 of a compound of Sb, Te, Hg or Tl can be too wide as well as too narrow.", "With spin–orbit coupling a gap in r²SCAN+rVV10 is usually too narrow, so it needn't be nearer the real one than the gap without."], "caution": "Some of these results are doubtful; see the notes after them.", "values": {"formation_energy_eV_per_atom": -0.866, "energy_above_hull_meV_per_atom": 76, "cohesive_energy_eV_per_atom": 3.77, "band_gap_eV": 0.66, "gap_is_direct": false, "least_direct_gap_eV": 0.69, "density_g_per_cm3": 5.75, "volume_Å3_per_atom": 29.27, "magnetic_order": "none", "formation_energy_with_spin_orbit_eV_per_atom": -0.836, "band_gap_with_spin_orbit_eV": 0.51, "least_direct_gap_with_spin_orbit_eV": 0.56, "dimensions_of_bonding": 3, "is_polar": false, "nearest_neighbours_Å": {"Sn–S": 2.53, "Tl–S": 3.0, "Ba–S": 3.1}, "neighbours": {"Tl": "3 S (2 at 3.00 and 1 at 3.39 Å), 1 Sn at 3.21 Å and 1 Tl at 3.46 Å [TlS₃, with angles of 85 and 137°; 2 more S at 3.85 Å]", "Ba": "6 S (2 at 3.10 and 4 at 3.14 Å) [BaS₆ octahedron, angles 77 to 103°]", "Sn": "3 S (1 at 2.53 and 2 at 2.59 Å) and 1 Tl at 3.21 Å [SnS₃, with angles of 99 and 103°]", "S1": "2 Sn at 2.59 Å (103° apart), 1 Ba at 3.10 Å and 1 Tl at 3.39 Å", "S2": "1 Sn at 2.53 Å, 2 Tl at 3.00 Å and 2 Ba at 3.14 Å"}, "shortest_distances_of_other_pairs_Å": {"Sn–Sn": 3.38}, "lowest_mixture_of_other_formulas": [{"formula": "BaSn2S3", "space_group": "P2_1/m", "share_of_atoms": 0.667, "formation_energy_eV_per_atom": -1.204, "structure_is_from": "the Materials Project"}, {"formula": "Tl2S", "space_group": "P3", "share_of_atoms": 0.333, "formation_energy_eV_per_atom": -0.418, "structure_is_from": "the Materials Project"}], "energy_above_that_mixture_meV_per_atom": 76}, "structure": {"cell": {"a": 18.396, "b": 4.046, "c": 7.98, "beta": 117.49}, "sites": [["Tl", "4i", 0.1047, 0, 0.579], ["Ba", "2a", 0, 0, 0], ["Sn", "4i", 0.2923, 0, 0.899], ["S", "4i", 0.1861, 0, 0.2751], ["S", "4i", 0.4306, 0, 0.1906]], "relaxed_in": "r²SCAN+rVV10", "before_relaxation": {"source": "a calculated one from the Alexandria database", "space_group": "C2/m", "cell": {"a": 18.688, "b": 4.131, "c": 8.24, "beta": 112.78}, "sites": [["Tl", "4i", 0.1147, 0, 0.6064], ["Ba", "2a", 0, 0, 0], ["Sn", "4i", 0.2967, 0, 0.9007], ["S", "4i", 0.1744, 0, 0.261], ["S", "4i", 0.4237, 0, 0.1744]]}}, "notes_on_the_results": {"notes": ["DFT reaches this structure both by itself and after a learned potential has taken the relaxation's first steps. No distortion of lower symmetry was looked for, except any that an order of spins or orbitals brings, so the crystal may be unstable against one.", "With a gap as narrow as this crystal's, r²SCAN+rVV10 can put the wrong valley lowest, as it does in Ge.", "Through its 3 S, Tl shares an edge with 1 Ba, and corners with 2 Tl (Tl–S–Tl 85°), 3 Ba and 4 Sn. Through its 6 S, Ba shares edges with 2 Tl, 2 Ba and 4 Sn, and corners with 6 Tl. Through its 3 S, Sn shares edges with 2 Ba, and corners with 4 Tl and 2 Sn (Sn–S–Sn 103°).", "The formation energy is relative to hcp Tl, bcc Ba, grey Sn and orthorhombic S₈.", "No moments survive from a start with parallel spins.", "The band gap is indirect, from a point near k = (1, 0.14, −0.5) to a point near k = (1, 0.27, −0.5). At their nearest, the two edges' k-points lie 0.20 Å⁻¹ apart. The least direct gap lies at a point near k = (1, 0.14, −0.5). Here k is in the reciprocal axes of the conventional cell.", "Spin–orbit coupling changes the gap by at most a third, and on average narrows the direct gaps by under a third of the least one, so the bands are taken not to be inverted by it."], "on_the_method": {"known_error": "On compounds with a large volume per atom in our tests, it missed measured formation enthalpies by 0.06 eV per atom and volumes by 1.7% on average. Its competing phases and elements may have used any of our builds. Put on one zero, their energies agreed within 0.13 meV per atom in nine of ten, but about one magnetic run in fifty ended in another state."}}, "run_times": {"relaxation_and_ground_state": ["The learned potential PET-MAD, first guess at the structure, which DFT may not use (9 atoms): 11 s on 4 vCPUs (AMD EPYC).", "Our DFT code, r²SCAN+rVV10 single point, 3 runs (9 atoms): from 15 s (48 k-points) to 22 s (36 k-points, spin-polarised) on 4 vCPUs (Intel Xeon), summing to 57 s.", "Our DFT code, r²SCAN+rVV10 relaxation, 2 runs (9 atoms): 7 s (135 k-points, 2 steps) and 11 s (64 k-points, 9 steps) on 16 vCPUs (Intel Xeon).", "Our DFT code, r²SCAN+rVV10 relaxation, 2 runs (9 atoms, 24 k-points): 13 s (6 steps) and 21 s (7 steps) on 4 vCPUs (Intel Xeon).", "Our DFT code, r²SCAN+rVV10 single point with band energies (9 atoms, 80 k-points, bands at 158 k-points): 13 s on 16 vCPUs (Intel Xeon).", "Our DFT code, r²SCAN+rVV10 single point with band energies (9 atoms, 80 k-points, bands at 23 k-points): 26 s on 4 vCPUs (Intel Xeon).", "Our DFT code, r²SCAN+rVV10+SOC single point with band energies, 2 runs (9 atoms, 48 k-points): 9 s (bands at 11 k-points) and 21 s (with a search for the band edges over many further k-points) on 16 vCPUs (Intel Xeon).", "Together these used 25 vCPU-minutes."]}}